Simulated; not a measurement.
{"formula": "Na3BaYb2BiSb2", "space_group": "Amm2", "property": "optical response and colour of a metal", "method": {"name": "r²SCAN+rVV10", "program": "dft", "known_error": "In our tests on 21 metals, its reflectance near 633 nm missed the measured one by 4 percentage points in the median, but by 19 to 28 in copper, TiN and AuAl₂, and in an earlier test by 38 in VN."}, "notes": ["The spectrum is that of independent particles, without local fields or spin–orbit coupling. The free electrons' damping isn't calculated, but taken as 0.1 eV. The transitions between bands are smeared by 0.1 eV, and their lifetimes, which would smooth peaks and dips, are left out.", "A reflectance is a flat surface's at normal incidence, and the colour is that of its mirror reflection in daylight. They and ε are means over polarisations. The film is free-standing and has that mean ε, and the sunlight is AM1.5G. The sphere is far smaller than the wavelength, and a value for a range is a mean over photon energy.", "Correlation, which makes the electrons of a narrow f band heavier, is left out, so the real plasma energies are probably lower. r²SCAN+rVV10 misplaces the f levels of Yb, so the transitions from or to them are unreliable.", "The remaining notes are on the crystal's structure and ground state.", "r²SCAN binds trivalent Yb too weakly, by about 0.6 eV for each Yb atom beyond its usual error, and divalent YbCl₂ by 0.4, in our tests against measurement."], "caution": "Some of these results are doubtful; see the notes after them.", "structure": {"cell": {"a": 4.807, "b": 14.34, "c": 7.918}, "sites": [["Na", "2a", 0, 0, 0], ["Na", "4d", 0, 0.1208, 0.3697], ["Ba", "2b", 0.5, 0, 0.6818], ["Yb", "4e", 0.5, 0.2093, 0.0452], ["Bi", "2b", 0.5, 0, 0.2302], ["Sb", "4d", 0, 0.177, 0.7553]], "relaxed_in": "r²SCAN+rVV10", "starting_structure": "a calculated one from the Open Quantum Materials Database"}, "values": {"unscreened_plasma_energy_of_free_electrons_eV": null, "polarisation_of_plasmon_and_onset": "none, as they are those of the mean ε", "lowest_plasmon_eV": null, "interband_onset_eV": null, "reflectance_percent": {"450 nm": 45, "550 nm": 39, "633 nm": 36, "650 nm": 35}, "permittivity_at_633_nm": {"ε1": 14, "ε2": 4.6}, "interband_ε2": {"0.5 eV": 3.9, "0.75 eV": 4.0, "1 eV": 4.0, "1.25 eV": 3.1, "1.5 eV": 2.0, "2 eV": 4.9, "3 eV": 14, "5 eV": 6.2}, "colour_CIELAB": {"L*": 69, "a*": 0, "b*": -6, "C*": 6}, "sunlight_absorbed_by_an_opaque_piece_percent": 66, "daylight_through_a_10_nm_film_percent": 37, "width_of_hyperbolic_range_eV": 0.0, "absorption_of_a_small_sphere_in_water_um2_per_um3": {"400 to 700 nm": 7.7, "700 to 1350 nm": 2.0}, "mean_interband_ε2_from_800_to_2500_nm": 3.5}, "ground_state": {"method": "r²SCAN+rVV10", "program": "dft", "energy_above_hull_meV_per_atom": 56, "magnetic_order": "none"}, "notes_on_the_results": {"notes": ["In this method it is a semimetal, whose few free carriers depend on how the Fermi level is smeared. Their plasma energy comes out about 0.7 eV (0.8 along a, 0.5 along b and 0.7 along c), which is too rough to count as a value, and the plasmon gets none either.", "Up to 8 eV, the mean ε₂ of the transitions between bands has a local peak of 16 at 2.8 eV. It is already over 1 at 0.3 eV, the lowest energy that is looked at, so no onset is given.", "At 633 nm, depending on the polarisation, it reflects 35% along a, 37% along b and 35% along c, a contrast of 2 points.", "The absorption of a small sphere of it in water has no strong, clear peak between 0.5 and 5 eV, but rises to 81 μm² per μm³ by 5 eV. The sphere's plasmon needs ε₁ near −3.5 and a small ε₂.", "From 3.24 eV to 3.75 eV, ε₁ is negative for one polarisation and positive for another, and that is the widest of several such stretches. But to count as hyperbolic it has to be larger in size than ε₂ in both, and no such range is 0.05 eV wide. Within that stretch it comes nearest at 3.66 eV, where ε is 2.6 + 14i along a, −2.6 + 13i along b and −1.5 + 11i along c.", "The remaining notes are on the crystal's structure and ground state.", "r²SCAN puts ytterbium's filled 4f states too high, which often closes a gap. In that functional the crystal's electrons nearly fill whole bands, so the real one may well be a semiconductor.", "Spin–orbit coupling takes the ground state's density of states at the Fermi level from 0.26 to 1.71 per eV per atom. So large a change may come from a sharp peak, and is then unreliable."]}, "run_times": {"this_property": ["r²SCAN+rVV10 single point with independent-particle optics (9 atoms, 224 k-points, 112-point k-mesh for the optics, 155 bands, k·p interpolation between the k-points): 4.3 min on 4 vCPUs (Intel Xeon)."]}}